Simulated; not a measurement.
{"formula": "SrF3", "space_group": "P2_1/m", "property": "refractive index and optical absorption", "method": {"name": "r²SCAN by independent particles, moved to HSE06's gap, without excitons, local fields, phonons or spin–orbit coupling", "program": "dft", "known_error": "We have no test on magnets, and in our tests on 54 other crystals with direct gaps over 1.2 eV, it missed the refractive index measured below the gap by 3% on average."}, "notes": ["In a magnet one shift for all transitions is crude, and those within an ion's own shell, which colour many such crystals, are missing.", "The onsets share the error of HSE06's gap. We have no test on such magnets, and in our tests on 44 magnetic insulators of 3d metals HSE06 missed the measured gap by 0.7 eV on average.", "The remaining notes are on the crystal's structure and ground state.", "Where the moments lie on non-metals, the gap in r²SCAN can be far narrower than a hybrid functional's.", "r²SCAN can choose the wrong magnetic order, or give one to a crystal that really has none."], "caution": "The crystal's structure or ground state is in some doubt; see the notes after the results.", "structure": {"cell": {"a": 4.307, "b": 4.158, "c": 6.255, "beta": 94.63}, "sites": [["Sr", "2e", 0.2259, 0.25, 0.2834], ["F", "2e", 0.0874, 0.25, 0.8717], ["F", "2e", 0.5362, 0.25, 0.8744], ["F", "2e", 0.747, 0.25, 0.4673]], "relaxed_in": "r²SCAN", "starting_structure": "a calculated one from the Materials Project"}, "values": {"refractive_index_at_long_wavelengths": 1.66, "electronic_permittivity": 2.83, "refractive_index_at_589_nm": 1.71, "refractive_index_at_589_nm_by_polarisation": {"perpendicular to the ab plane": 1.45, "along b": 1.46, "along a": 2.22}, "birefringence_at_long_wavelengths": 0.623, "birefringence_at_589_nm": 0.767, "abbe_number": 14, "onset_of_direct_absorption_at_1_per_μm_eV": 3.97, "onset_above_band_gap_eV": 0.01, "onset_of_direct_absorption_at_10_per_μm_eV": 4.01, "direct_absorption_at_589_nm_per_μm": 0, "efficiency_of_an_ideal_solar_cell_0.5_μm_thick_by_direct_absorption_percent": 0.0}, "ground_state": {"method": "r²SCAN", "program": "dft", "energy_above_hull_meV_per_atom": 48, "magnetic_order": "antiferromagnetic"}, "notes_on_the_results": {"notes": ["Every transition is moved up by 1.83 eV, which makes the least direct gap 3.97 eV, as in HSE06. That is also its band gap, to within 0.02 eV.", "The transition across r²SCAN's least direct gap is weak: its Kane energy 2|p|²/m is 0.06 eV, as a mean over polarisations. Several states lie at each end, and the Kane energy is summed over those at one end. The first transition at that point whose mean Kane energy is 1 eV or more lies 0.30 eV higher. But absorption is strong just above that gap, so the transition across the least direct gap doesn't describe the edge.", "The polarisations' onsets lie close together: their spread, from where one reaches 1 per μm to where all do, is 0.05 eV.", "Up to 11 eV, the mean ε₂, smoothed by 0.1 eV, has peaks of 8.6 at 4.3 eV and 1.3 at 5.9 eV.", "The mean indices, the absorption, its onsets and the efficiency are from n and k averaged over the three principal polarisations, whose permittivities are the eigenvalues of the complex tensor. The electronic permittivity is the mean of those eigenvalues in the static limit, and so needn't be the mean index squared.", "At photon energies where a polarisation has a negative ε₁ and an ε₂ under 0.05, it reflects light and hardly absorbs it, so its k counts as zero in the absorption, the onsets and the efficiency.", "The remaining notes are on the crystal's structure and ground state.", "Learned potentials relaxed some other structures of this formula and put them higher, and DFT didn't calculate them, so one may still be lower."]}, "run_times": {"this_property": ["HSE06 single point with band energies (16 atoms, 36 k-points, bands at 5 k-points, spin-polarised): 22 s on 16 vCPUs (AMD EPYC).", "r²SCAN single point with independent-particle optics (16 atoms, 180 k-points, 131 bands, k·p interpolation between the k-points, spin-polarised): 51 s on 16 vCPUs (AMD EPYC).", "r²SCAN single point with independent-particle optics (16 atoms, 180 k-points, 1 k-point for the optics, 44 empty bands, spin-polarised): 19 s on 16 vCPUs (AMD EPYC).", "Together these used 25 vCPU-minutes."]}}